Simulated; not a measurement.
{"formula": "MgFe2O4", "space_group": "Imma", "property": "relaxed structure and ground state", "method": {"name": "r²SCANh", "program": "dft", "in_general": "The crystal is relaxed with density functional theory in a plane-wave PAW code, using r²SCANh, a hybrid of r²SCAN with a tenth of exact exchange, with spin. DFT starts from a learned potential's guess (PET-MAD or PET-OMat) where that lies near the starting structure, and from the starting structure too where the guess goes far. A few collinear magnetic orders are tried wherever a moment survives, and the relaxation keeps the starting symmetry unless such an order lowers it. All this is at 0 K, for perfectly ordered crystals, without zero-point energy, spin–orbit coupling, a Hubbard U or long-range dispersion forces. Here r²SCAN relaxes each crystal first and searches its magnetic orders. r²SCANh then relaxes it again on a coarser k-mesh, and its energy is corrected to the usual mesh by the change that r²SCAN shows between the two. That leaves an error of about 2 meV per atom in an insulator, and up to 20 in a metal. Where both functionals give a crystal no moments and a gap of over 0.15 eV, and r²SCAN shows that the coarser mesh displaces its structure, that is corrected in the same way.", "caveats": ["The real crystal is a cubic spinel that is mostly inverse, with Mg and Fe mixed on the octahedral sites. This is an ordered model of the wholly inverse one, in Imma, whose a and b axes lie at 45° to the cube's."]}, "structure": {"cell": {"a": 5.894, "b": 5.907, "c": 8.326}, "sites": [["Mg", "4a", 0, 0, 0], ["Fe", "4c", 0.25, 0.25, 0.25], ["Fe", "4e", 0, 0.25, 0.6197], ["O", "8h", 0, 0.0131, 0.2488], ["O", "8i", 0.2414, 0.25, 0.0121]], "relaxed_in": "r²SCANh", "starting_structure": "a guess, made by putting its elements into the structure of NiFe2O4 from the Materials Project", "before_relaxation": {"space_group": "Imma", "cell": {"a": 5.936, "b": 5.939, "c": 8.341}, "sites": [["Mg", "4a", 0, 0, 0], ["Fe", "4c", 0.25, 0.25, 0.25], ["Fe", "4e", 0, 0.25, 0.6225], ["O", "8h", 0, 0.0135, 0.2477], ["O", "8i", 0.2404, 0.25, 0.0084]]}}, "values": {"volume_Å3_per_atom": 10.35, "density_g_per_cm3": 4.58, "formation_energy_eV_per_atom": -2.185, "band_gap_eV": 2.14, "least_direct_gap_eV": 2.6, "magnetic_order": "ferrimagnetic", "net_spin_moment_μB_per_formula_unit": 0.0, "largest_atomic_spin_moment_μB": 3.93}, "notes_on_the_results": {"notes": ["Relaxed MgFe₂O₄: space group Imma, 14 atoms in the primitive cell, 10.35 Å³ per atom, 4.58 g/cm³", "Neighbours: Mg has 6 O (4 at 2.05 and 2 at 2.07 Å) [MgO₆ octahedron, angles 86 to 94°]. Fe1 has 6 O (2 at 1.98 and 4 at 2.03 Å) [FeO₆ octahedron]. Fe2 has 4 O (2 at 1.88 and 2 at 1.90 Å) [FeO₄ tetrahedron]. O1 has 3 Fe (1 at 1.90 and 2 at 2.03 Å) and 1 Mg at 2.07 Å. O2 has 2 Fe at 1.88 and 1.98 Å and 2 Mg at 2.05 Å. The shortest Mg–Fe distance is 2.95 Å, Fe–Fe 2.95 Å and Mg–Mg 2.95 Å.", "Formation energy: −2.185 eV per atom, from hcp Mg (space group P6_3/mmc), ferromagnetic bcc Fe (space group Im-3m) and O₂ molecules.", "Magnetism: ferrimagnetic, with no net moment. Spins are parallel out to 2.95 Å, and opposed in all of the Fe1–Fe2 pairs at 3.41 Å and in all at 3.47 Å. The moments within atomic spheres, whose radii are about 0.4 of each atom's shortest bond and so grow with it, are Fe1 3.93, Fe2 −3.76, O1 0.05, O2 −0.05 μB. r²SCAN searched the magnetic orders from 13 collinear starts, and its best with opposed spins was then relaxed in r²SCANh, as were parallel spins. In r²SCANh it lies 234 meV per Fe below them. In r²SCAN itself, the best order with opposed spins lies 316 meV per Fe below parallel spins.", "r²SCAN had relaxed the crystal to 10.38 Å³ per atom.", "Band gap (r²SCANh): 2.14 eV, from the top of the valence bands at Γ in the spin of the positive moments to the bottom of the conduction bands at Γ in the other. The least direct gap within one spin is 2.60 eV, at Γ. On this structure r²SCAN's gap is 0.77 eV, and its least direct gap within one spin is 1.26 eV."]}, "run_times": {"this_calculation": ["The learned potential PET-OMat, first guess at the structure, which DFT may not use (14 atoms): 10 s on 4 vCPUs (AMD EPYC).", "r²SCAN single point, 14 runs: from 5 s (14 atoms, 72 k-points, light settings) to 19 s (28 atoms, 36 k-points, spin-polarised, light settings) on 4 vCPUs, summing to 2.5 min.", "r²SCAN single point, 9 runs (spin-polarised): from 6 s (28 atoms, 64 k-points, light settings) to 27 s (14 atoms, 300 k-points) on 16 vCPUs, summing to 2.0 min.", "r²SCAN relaxation, 2 runs (14 atoms, 5×5×5 k-mesh, spin-polarised): 11 s (7 steps) and 19 s (5 steps) on 16 vCPUs (Intel Xeon).", "r²SCANh single point, 3 runs (14 atoms, spin-polarised): from 16 s (48 k-points) to 26 s (4×4×4 k-mesh) on 16 vCPUs (AMD EPYC), summing to 66 s.", "PBEsol+U single point, 2 runs (14 atoms, 16 k-points, spin-polarised): 4 s each on 4 vCPUs (AMD EPYC).", "r²SCANh single point, 2 runs (14 atoms, 4×4×4 k-mesh, spin-polarised): 69 to 84 s each on 16 vCPUs.", "r²SCANh relaxation, 2 runs (14 atoms, 4×4×4 k-mesh, spin-polarised, 5 steps): 91 s to 4.4 min each on 16 vCPUs (Intel Xeon).", "r²SCAN single point with band energies, 2 runs (14 atoms, 300 k-points, spin-polarised): 7 s (bands at 4 k-points) and 42 s (bands at 154 k-points) on 16 vCPUs.", "Together these used 3.6 vCPU-hours."]}}